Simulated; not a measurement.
{"formula": "TaCo3", "space_group": "R-3m", "property": "electric field gradients and quadrupole couplings", "method": {"name": "r²SCAN", "program": "dft", "known_error": "In our tests on 74 crystals, none a known magnet or with a U, 83 quadrupole couplings lay typically 10% from the measured ones, but small ones can be far off, and in four salts with nearly degenerate d orbitals Fe's Mössbauer splittings were mostly 1.6 to 3 times too large."}, "notes": ["The gradients are for atoms at rest. Vzz is the tensor's principal value of largest size. A coupling is the size of eQVzz/h, for the isotope's tabulated quadrupole moment Q (Stone, IAEA, INDC(NDS)-0833, 2021). A site's number counts its element's sites in the structure's order.", "Spin–orbit coupling is left out, which can move the gradients at and beside Ta. In our tests it moved some heavy elements' by next to nothing, and Bi's in Bi₂Se₃ by over half.", "The gradients are those of the magnetic state, whose order, uneven filling of the orbitals or slight distortion can give a site a gradient or an asymmetry that the structure's symmetry forbids. Where it makes a site's atoms differ, the largest is given. An NQR line leaves out the hyperfine field of that order, which would split it.", "The remaining notes are on the crystal's structure and ground state.", "r²SCAN puts the magnetic metals Cr, Fe and Co too low in energy beside many of their compounds, so one that has been made can seem unstable, most of all where that element is among its competing phases.", "r²SCAN can give a metal moments that are too large, or that the real one lacks, and can choose the wrong order."], "caution": "Some of these results are doubtful; see the notes after them.", "structure": {"cell": {"a": 5.13, "c": 18.709}, "sites": [["Ta", "3a", 0, 0, 0], ["Ta", "6c", 0, 0, 0.218], ["Co", "9e", 0.5, 0, 0], ["Co", "18h", 0.1753, 0.8247, 0.1102]], "relaxed_in": "r²SCAN", "starting_structure": "a measured one from the Crystallography Open Database"}, "values": {"sites": {"Ta1": {"Vzz_1e21_V_per_m2": -3.6, "asymmetry": 0.0, "isotope": "181Ta", "quadrupole_coupling_size_MHz": 276, "highest_NQR_line_MHz": 59.2}, "Ta2": {"Vzz_1e21_V_per_m2": -2.26, "asymmetry": 0.0, "isotope": "181Ta", "quadrupole_coupling_size_MHz": 173, "highest_NQR_line_MHz": 37.1}, "Co1": {"Vzz_1e21_V_per_m2": -3.33, "asymmetry": 0.5, "Vzz_axis": "at 35° to its shortest bond (to Co)", "isotope": "59Co", "quadrupole_coupling_size_MHz": 33.8, "highest_NQR_line_MHz": 7.05}, "Co2": {"Vzz_1e21_V_per_m2": -2.12, "asymmetry": 0.96, "Vzz_axis": "at 84° to its shortest bond (to Co)", "isotope": "59Co", "quadrupole_coupling_size_MHz": 21.5, "highest_NQR_line_MHz": 4.16}}}, "ground_state": {"method": "r²SCAN", "program": "dft", "energy_above_hull_meV_per_atom": 21, "magnetic_order": "ferromagnetic"}, "notes_on_the_results": {"notes": ["By Löwdin's projections, Co1's d orbitals hold 7.87 electrons, and dxy + dx²−y² − (dxz + dyz)/2 − dz² is −0.05, with z along the axis of Vzz; Co2's d orbitals hold 7.88 electrons, and dxy + dx²−y² − (dxz + dyz)/2 − dz² is −0.01, with z along the axis of Vzz. These counts move charge from anions to cations, so they compare only between sites with like neighbours, and to about 0.03 electron. A positive imbalance makes Vzz more positive, but uneven p orbitals, which aren't counted, often outweigh it.", "At Ta1 and Ta2, a coarser mesh of k-points may change the gradient by up to a quarter, or by 0.04 × 10²¹ V/m² where it is small.", "Where the asymmetry is near 1, Vzz's sign and axis say little."]}, "run_times": {"this_property": ["r²SCAN single point with electric field gradients, 2 runs (12 atoms, spin-polarised): 26 s (675 k-points) and 61 s (1,600 k-points) on 16 vCPUs (AMD EPYC).", "r²SCAN single point (12 atoms, 784 k-points, spin-polarised): 39 s on 16 vCPUs (AMD EPYC).", "Together these used 34 vCPU-minutes."]}}